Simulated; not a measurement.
{"formula": "Au12In5Ga2", "space_group": "C2/m", "property": "plasma frequency and Fermi velocity", "method": {"name": "r²SCAN", "program": "The DFT code and BoltzTraP2 26.3.1", "known_error": "In our tests on 28 metals, its plasma frequencies missed the measured ones by 13% in the median and were mostly too high, most of all in the magnets Fe and FeSn, at 1.7 and 2.6 times the measured."}, "notes": ["BoltzTraP2 interpolated the bands from 3714 irreducible k-points. The sums over the Fermi surface are at 300 K, without spin–orbit coupling. The plasma frequency is Drude's, unscreened. All electrons are taken to have one mean free path λ, which isn't calculated. Correlations that make electrons heavier are left out."], "structure": {"cell": {"a": 11.979, "b": 8.932, "c": 7.263, "beta": 106.94}, "sites": [["Au", "4i", 0.1334, 0, 0.577], ["Au", "4i", 0.4924, 0, 0.7032], ["Au", "8j", 0.1271, 0.226, 0.2587], ["Au", "8j", 0.1444, 0.2289, 0.8533], ["In", "2a", 0, 0, 0], ["In", "4i", 0.2906, 0, 0.3656], ["In", "4i", 0.3322, 0, 0.9206], ["Ga", "4h", 0, 0.2402, 0.5]], "relaxed_in": "r²SCAN", "starting_structure": "a calculated one from the Alexandria database"}, "values": {"plasma_frequency_eV": 4.62, "rms_fermi_velocity_1e5_m_per_s": 7.8, "resistivity_times_mean_free_path_1e-16_ohm_m2": 19.3, "lowest_plasma_frequency_eV": 4.18, "highest_plasma_frequency_eV": 5.18, "resistivity_times_mean_free_path_along_best_axis_1e-16_ohm_m2": 16.2, "resistivity_times_mean_free_path_along_worst_axis_1e-16_ohm_m2": 22.3}, "ground_state": {"method": "r²SCAN", "program": "dft", "energy_above_hull_meV_per_atom": 34, "magnetic_order": "none"}, "notes_on_the_results": {"notes": ["The plasma frequency is 5.18 eV at 21° from [10−1], 4.42 along b and 4.18 at 8° from [101], with a root mean square of 4.62. On their own k-mesh, these sums have 0.26 states per eV and atom at the Fermi level.", "The resistivity times λ is 16.2 × 10⁻¹⁶ Ω m² at 22° from [10−1], 20.5 along b and 22.3 at 7° from [101], with a harmonic mean of 19.3."]}, "run_times": {"this_property": ["r²SCAN single point with band energies, 15 runs (19 atoms, 144 k-points): from 30 s (bands at 70 k-points) to 1.8 min (bands at 619 k-points) on 16 vCPUs (Intel Xeon), summing to 19 min.", "BoltzTraP2, band interpolation and Boltzmann transport, 4 runs (19 atoms, 8 bands): from 3 s (70 irreducible k-points) to 8 s (1,146 irreducible k-points) on 4 vCPUs (AMD EPYC), summing to 20 s.", "BoltzTraP2, band interpolation and Boltzmann transport (19 atoms, 8 bands, 3,714 irreducible k-points): 28 s on 32 vCPUs (AMD EPYC).", "Together these used 5.3 vCPU-hours."]}}